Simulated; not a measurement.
{"formula": "LiAlB14", "space_group": "Imma", "property": "infrared spectrum", "method": {"name": "r²SCAN, from the harmonic vibrations at Γ and the Born charges", "program": "dft", "known_error": "In our tests of r²SCAN on 200 measured infrared and Raman lines of 41 crystals, half of the frequencies were within 1.6% and nine in ten within 7%, soft ones worst, but no intensity was compared with a measurement."}, "notes": ["By symmetry, the optical modes are 13Ag + 9B1g + 10B2g + 13B3g, seen in Raman spectra alone; 14B1u + 13B2u + 11B3u, seen in infrared spectra alone; and 10Au, seen in neither.", "Only a few kinds of bond are examined in naming a mode's motion, so it may also stretch others.", "The lines are at their harmonic, transverse frequencies. Stability away from Γ wasn't calculated. Intensities are areas, averaged over directions and for a mole of the formula as it's written. A relative one has the largest as 100, and is null where symmetry forbids the line. Brackets give the direction of the field that is absorbed. Only the main shares of the kinetic energy are given.", "The remaining notes are on the crystal's structure and ground state.", "The gap in r²SCAN is typically 20 to 30% too narrow, by our tests."], "caution": "Some of these results are doubtful; see the notes after them.", "structure": {"cell": {"a": 5.84, "b": 10.319, "c": 8.12}, "sites": [["Li", "4e", 0, 0.25, 0.6493], ["Al", "4c", 0.25, 0.25, 0.25], ["B", "8h", 0, 0.0856, 0.1696], ["B", "8h", 0, 0.1498, 0.3802], ["B", "8h", 0, 0.1665, 0.9678], ["B", "16j", 0.1589, 0.0622, 0.8357], ["B", "16j", 0.2489, 0.0799, 0.0435]], "relaxed_in": "r²SCAN", "starting_structure": "a calculated one from the Materials Project"}, "values": {"infrared_active_lines": 38, "strongest_line_cm-1": 339, "its_intensity_km_per_mol": 856, "total_intensity_km_per_mol": 4185, "highest_polar_longitudinal_frequency_cm-1": 1065, "lines": [{"frequency_cm-1": 53, "symmetry": "B3u (∥ a)", "relative_intensity": 12, "raman_active": false, "kinetic_energy": "Li 86%"}, {"frequency_cm-1": 114, "symmetry": "B3u (∥ a)", "relative_intensity": 36, "raman_active": false, "kinetic_energy": "Al 83%"}, {"frequency_cm-1": 163, "symmetry": "B3g", "relative_intensity": null, "raman_active": true, "kinetic_energy": "Li 99%"}, {"frequency_cm-1": 170, "symmetry": "B2g", "relative_intensity": null, "raman_active": true, "kinetic_energy": "Li 99%"}, {"frequency_cm-1": 185, "symmetry": "B2u (∥ b)", "relative_intensity": 29, "raman_active": false, "kinetic_energy": "Li 93%"}, {"frequency_cm-1": 200, "symmetry": "B1u (∥ c)", "relative_intensity": 38, "raman_active": false, "kinetic_energy": "Al 81%, B 19%"}, {"frequency_cm-1": 256, "symmetry": "Ag", "relative_intensity": null, "raman_active": true, "kinetic_energy": "Li 91%"}, {"frequency_cm-1": 259, "symmetry": "B1u (∥ c)", "relative_intensity": 48, "raman_active": false, "kinetic_energy": "Li 93%"}, {"frequency_cm-1": 268, "symmetry": "Au", "relative_intensity": null, "raman_active": false, "kinetic_energy": "Al 94%"}, {"frequency_cm-1": 328, "symmetry": "Ag", "relative_intensity": null, "raman_active": true, "kinetic_energy": "B 94%"}, {"frequency_cm-1": 339, "symmetry": "B2u (∥ b)", "relative_intensity": 100, "raman_active": false, "kinetic_energy": "Al 70%, B 28%"}, {"frequency_cm-1": 353, "symmetry": "B1u (∥ c)", "relative_intensity": 0, "raman_active": false, "kinetic_energy": "Al 56%, B 43%"}, {"frequency_cm-1": 354, "symmetry": "B2g", "relative_intensity": null, "raman_active": true, "kinetic_energy": "B 100%"}, {"frequency_cm-1": 360, "symmetry": "B1g", "relative_intensity": null, "raman_active": true, "kinetic_energy": "B 100%"}, {"frequency_cm-1": 397, "symmetry": "B3u (∥ a)", "relative_intensity": 20, "raman_active": false, "kinetic_energy": "Al 72%, B 28%"}, {"frequency_cm-1": 408, "symmetry": "Au", "relative_intensity": null, "raman_active": false, "kinetic_energy": "B 98%"}, {"frequency_cm-1": 450, "symmetry": "B1g", "relative_intensity": null, "raman_active": true, "kinetic_energy": "B 100%"}, {"frequency_cm-1": 456, "symmetry": "B1u (∥ c)", "relative_intensity": 8, "raman_active": false, "kinetic_energy": "B 93%"}, {"frequency_cm-1": 460, "symmetry": "B3g", "relative_intensity": null, "raman_active": true, "kinetic_energy": "B 100%"}, {"frequency_cm-1": 495, "symmetry": "Ag", "relative_intensity": null, "raman_active": true, "kinetic_energy": "B 98%"}, {"frequency_cm-1": 495, "symmetry": "B2g", "relative_intensity": null, "raman_active": true, "kinetic_energy": "B 100%"}, {"frequency_cm-1": 499, "symmetry": "B2u (∥ b)", "relative_intensity": 2, "raman_active": false, "kinetic_energy": "B 98%"}, {"frequency_cm-1": 512, "symmetry": "B3g", "relative_intensity": null, "raman_active": true, "kinetic_energy": "B 100%"}, {"frequency_cm-1": 533, "symmetry": "B1u (∥ c)", "relative_intensity": 0, "raman_active": false, "kinetic_energy": "B 93%"}, {"frequency_cm-1": 540, "symmetry": "B3u (∥ a)", "relative_intensity": 0, "raman_active": false, "kinetic_energy": "B 99%"}, {"frequency_cm-1": 549, "symmetry": "B2u (∥ b)", "relative_intensity": 2, "raman_active": false, "kinetic_energy": "B 96%"}, {"frequency_cm-1": 566, "symmetry": "B1u (∥ c)", "relative_intensity": 2, "raman_active": false, "kinetic_energy": "B 92%"}, {"frequency_cm-1": 569, "symmetry": "Au", "relative_intensity": null, "raman_active": false, "kinetic_energy": "B 100%"}, {"frequency_cm-1": 571, "symmetry": "B3g", "relative_intensity": null, "raman_active": true, "kinetic_energy": "B 100%"}, {"frequency_cm-1": 578, "symmetry": "B1g", "relative_intensity": null, "raman_active": true, "kinetic_energy": "B 100%"}, {"frequency_cm-1": 578, "symmetry": "Ag", "relative_intensity": null, "raman_active": true, "kinetic_energy": "B 99%"}, {"frequency_cm-1": 587, "symmetry": "B2g", "relative_intensity": null, "raman_active": true, "kinetic_energy": "B 100%"}, {"frequency_cm-1": 604, "symmetry": "B3g", "relative_intensity": null, "raman_active": true, "kinetic_energy": "B 100%"}, {"frequency_cm-1": 605, "symmetry": "B3u (∥ a)", "relative_intensity": 6, "raman_active": false, "kinetic_energy": "B 94%"}, {"frequency_cm-1": 606, "symmetry": "B2u (∥ b)", "relative_intensity": 3, "raman_active": false, "kinetic_energy": "B 100%"}, {"frequency_cm-1": 606, "symmetry": "Au", "relative_intensity": null, "raman_active": false, "kinetic_energy": "B 100%"}, {"frequency_cm-1": 608, "symmetry": "B1u (∥ c)", "relative_intensity": 0, "raman_active": false, "kinetic_energy": "B 99%"}, {"frequency_cm-1": 624, "symmetry": "B2u (∥ b)", "relative_intensity": 3, "raman_active": false, "kinetic_energy": "B 100%"}, {"frequency_cm-1": 628, "symmetry": "B1g", "relative_intensity": null, "raman_active": true, "kinetic_energy": "B 100%"}, {"frequency_cm-1": 630, "symmetry": "B3u (∥ a)", "relative_intensity": 1, "raman_active": false, "kinetic_energy": "B 100%"}, {"frequency_cm-1": 648, "symmetry": "Au", "relative_intensity": null, "raman_active": false, "kinetic_energy": "B 100%"}, {"frequency_cm-1": 663, "symmetry": "B3g", "relative_intensity": null, "raman_active": true, "kinetic_energy": "B 100%"}, {"frequency_cm-1": 672, "symmetry": "Ag", "relative_intensity": null, "raman_active": true, "kinetic_energy": "B 100%"}, {"frequency_cm-1": 695, "symmetry": "Ag", "relative_intensity": null, "raman_active": true, "kinetic_energy": "B 100%"}, {"frequency_cm-1": 696, "symmetry": "B3g", "relative_intensity": null, "raman_active": true, "kinetic_energy": "B 100%"}, {"frequency_cm-1": 700, "symmetry": "B2g", "relative_intensity": null, "raman_active": true, "kinetic_energy": "B 100%"}, {"frequency_cm-1": 708, "symmetry": "B2u (∥ b)", "relative_intensity": 0, "raman_active": false, "kinetic_energy": "B 97%"}, {"frequency_cm-1": 708, "symmetry": "B2g", "relative_intensity": null, "raman_active": true, "kinetic_energy": "B 100%", "motion": "stretches B–B"}, {"frequency_cm-1": 722, "symmetry": "B3g", "relative_intensity": null, "raman_active": true, "kinetic_energy": "B 100%"}, {"frequency_cm-1": 723, "symmetry": "B3u (∥ a)", "relative_intensity": 3, "raman_active": false, "kinetic_energy": "B 98%"}, {"frequency_cm-1": 724, "symmetry": "Ag", "relative_intensity": null, "raman_active": true, "kinetic_energy": "B 100%"}, {"frequency_cm-1": 731, "symmetry": "B1u (∥ c)", "relative_intensity": 2, "raman_active": false, "kinetic_energy": "B 100%", "motion": "stretches B–B"}, {"frequency_cm-1": 737, "symmetry": "B2g", "relative_intensity": null, "raman_active": true, "kinetic_energy": "B 100%", "motion": "stretches B–B"}, {"frequency_cm-1": 741, "symmetry": "Ag", "relative_intensity": null, "raman_active": true, "kinetic_energy": "B 100%", "motion": "stretches B–B"}, {"frequency_cm-1": 746, "symmetry": "B1g", "relative_intensity": null, "raman_active": true, "kinetic_energy": "B 100%"}, {"frequency_cm-1": 750, "symmetry": "B2u (∥ b)", "relative_intensity": 5, "raman_active": false, "kinetic_energy": "B 100%", "motion": "stretches B–B"}, {"frequency_cm-1": 758, "symmetry": "B1u (∥ c)", "relative_intensity": 9, "raman_active": false, "kinetic_energy": "B 90%"}, {"frequency_cm-1": 765, "symmetry": "B3g", "relative_intensity": null, "raman_active": true, "kinetic_energy": "B 100%"}, {"frequency_cm-1": 767, "symmetry": "B1g", "relative_intensity": null, "raman_active": true, "kinetic_energy": "B 100%"}, {"frequency_cm-1": 774, "symmetry": "Au", "relative_intensity": null, "raman_active": false, "kinetic_energy": "B 100%", "motion": "stretches B–B"}, {"frequency_cm-1": 778, "symmetry": "B3u (∥ a)", "relative_intensity": 2, "raman_active": false, "kinetic_energy": "B 100%", "motion": "stretches B–B"}, {"frequency_cm-1": 780, "symmetry": "Ag", "relative_intensity": null, "raman_active": true, "kinetic_energy": "B 100%", "motion": "stretches B–B"}, {"frequency_cm-1": 792, "symmetry": "B2u (∥ b)", "relative_intensity": 0, "raman_active": false, "kinetic_energy": "B 100%", "motion": "stretches B–B"}, {"frequency_cm-1": 795, "symmetry": "B1u (∥ c)", "relative_intensity": 13, "raman_active": false, "kinetic_energy": "B 94%", "motion": "stretches B–B"}, {"frequency_cm-1": 807, "symmetry": "B2u (∥ b)", "relative_intensity": 12, "raman_active": false, "kinetic_energy": "B 100%", "motion": "stretches B–B"}, {"frequency_cm-1": 817, "symmetry": "B3u (∥ a)", "relative_intensity": 2, "raman_active": false, "kinetic_energy": "B 99%", "motion": "stretches B–B"}, {"frequency_cm-1": 818, "symmetry": "B1u (∥ c)", "relative_intensity": 0, "raman_active": false, "kinetic_energy": "B 90%"}, {"frequency_cm-1": 819, "symmetry": "Au", "relative_intensity": null, "raman_active": false, "kinetic_energy": "B 99%"}, {"frequency_cm-1": 838, "symmetry": "B1g", "relative_intensity": null, "raman_active": true, "kinetic_energy": "B 100%", "motion": "stretches B–B"}, {"frequency_cm-1": 839, "symmetry": "B2g", "relative_intensity": null, "raman_active": true, "kinetic_energy": "B 100%", "motion": "stretches B–B"}, {"frequency_cm-1": 844, "symmetry": "B3g", "relative_intensity": null, "raman_active": true, "kinetic_energy": "B 100%", "motion": "stretches B–B"}, {"frequency_cm-1": 846, "symmetry": "Au", "relative_intensity": null, "raman_active": false, "kinetic_energy": "B 99%", "motion": "stretches B–B"}, {"frequency_cm-1": 848, "symmetry": "B3g", "relative_intensity": null, "raman_active": true, "kinetic_energy": "B 100%", "motion": "stretches B–B"}, {"frequency_cm-1": 875, "symmetry": "B3u (∥ a)", "relative_intensity": 1, "raman_active": false, "kinetic_energy": "B 98%"}, {"frequency_cm-1": 882, "symmetry": "B1g", "relative_intensity": null, "raman_active": true, "kinetic_energy": "B 100%", "motion": "stretches B–B"}, {"frequency_cm-1": 890, "symmetry": "Ag", "relative_intensity": null, "raman_active": true, "kinetic_energy": "B 100%", "motion": "stretches B–B"}, {"frequency_cm-1": 892, "symmetry": "B3g", "relative_intensity": null, "raman_active": true, "kinetic_energy": "B 100%", "motion": "stretches B–B"}, {"frequency_cm-1": 894, "symmetry": "B1u (∥ c)", "relative_intensity": 13, "raman_active": false, "kinetic_energy": "B 98%", "motion": "stretches B–B"}, {"frequency_cm-1": 908, "symmetry": "B2u (∥ b)", "relative_intensity": 2, "raman_active": false, "kinetic_energy": "B 99%", "motion": "stretches B–B"}, {"frequency_cm-1": 919, "symmetry": "B2u (∥ b)", "relative_intensity": 8, "raman_active": false, "kinetic_energy": "B 100%", "motion": "stretches B–B"}, {"frequency_cm-1": 940, "symmetry": "Ag", "relative_intensity": null, "raman_active": true, "kinetic_energy": "B 100%", "motion": "stretches B–B"}, {"frequency_cm-1": 943, "symmetry": "B1u (∥ c)", "relative_intensity": 4, "raman_active": false, "kinetic_energy": "B 100%", "motion": "stretches B–B"}, {"frequency_cm-1": 973, "symmetry": "B3g", "relative_intensity": null, "raman_active": true, "kinetic_energy": "B 100%", "motion": "stretches B–B"}, {"frequency_cm-1": 979, "symmetry": "B2g", "relative_intensity": null, "raman_active": true, "kinetic_energy": "B 100%", "motion": "stretches B–B"}, {"frequency_cm-1": 990, "symmetry": "B3u (∥ a)", "relative_intensity": 98, "raman_active": false, "kinetic_energy": "B 96%", "motion": "stretches B–B"}, {"frequency_cm-1": 997, "symmetry": "Ag", "relative_intensity": null, "raman_active": true, "kinetic_energy": "B 100%", "motion": "stretches B–B"}, {"frequency_cm-1": 1001, "symmetry": "B1g", "relative_intensity": null, "raman_active": true, "kinetic_energy": "B 100%", "motion": "stretches B–B"}, {"frequency_cm-1": 1019, "symmetry": "Au", "relative_intensity": null, "raman_active": false, "kinetic_energy": "B 99%", "motion": "stretches B–B"}, {"frequency_cm-1": 1028, "symmetry": "B2g", "relative_intensity": null, "raman_active": true, "kinetic_energy": "B 100%", "motion": "stretches B–B"}, {"frequency_cm-1": 1030, "symmetry": "B2u (∥ b)", "relative_intensity": 1, "raman_active": false, "kinetic_energy": "B 100%", "motion": "stretches B–B"}, {"frequency_cm-1": 1049, "symmetry": "Au", "relative_intensity": null, "raman_active": false, "kinetic_energy": "B 100%", "motion": "stretches B–B"}, {"frequency_cm-1": 1065, "symmetry": "B1u (∥ c)", "relative_intensity": 0, "raman_active": false, "kinetic_energy": "B 100%", "motion": "stretches B–B"}, {"frequency_cm-1": 1073, "symmetry": "Ag", "relative_intensity": null, "raman_active": true, "kinetic_energy": "B 100%", "motion": "stretches B–B"}]}, "ground_state": {"method": "r²SCAN", "program": "dft", "energy_above_hull_meV_per_atom": 0, "magnetic_order": "none"}, "notes_on_the_results": {"notes": ["The second strongest line, at 990 cm⁻¹, is 98% as strong as the strongest, so a small error could make them change places.", "The Born charges, as means over directions and each element's atoms, are 1.54 for Li, 3.60 for Al and −0.37 for B. A line's dipole needn't follow from the mean Born charges, since their principal values run from 2.94 to 4.23 for Al and from −1.63 to 0.78 for B.", "The polar mode at 53 cm⁻¹ is so soft that a small error in the forces would move it far."]}, "run_times": {"this_property": ["r²SCAN DFPT Γ-point phonons, permittivity and Born charges with their ground state (32 atoms, 72 k-points, further k-points of its own for the field's response): 46 s on 16 vCPUs (AMD EPYC).", "r²SCAN DFPT Γ-point phonons with their ground state (32 atoms, 288 k-points): 90 s on 16 vCPUs (AMD EPYC).", "Together these used 36 vCPU-minutes."]}}